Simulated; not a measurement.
{"formula": "MgGe2O5", "space_group": "P-1", "property": "Seebeck coefficient against doping and temperature", "of": {"carriers": "electrons"}, "method": {"name": "Boltzmann equation at a constant relaxation time, on HSE06's bands with spin–orbit coupling, as our own script fitted them to its levels and r²SCAN's", "program": "The DFT code and BoltzTraP2 26.3.1"}, "notes": ["BoltzTraP2 interpolated the bands from 246 k-points that symmetry leaves distinct, and misses further points near the edges by about 1 meV.", "Each mass is that of one parabolic band with as many electrons and the same conductivity or Seebeck coefficient.", "The values without an axis are for grains of all orientations side by side. In so low a symmetry the axes are the conductivity's principal ones, which are found anew at each doping and temperature.", "While one sign of carrier conducts, the coefficient depends on how the relaxation time changes with energy, and not on its length. The second set of values has scattering in proportion to the density of states, which in doped crystals missed measurements by more, nearly always falling short, and sometimes had the wrong sign.", "The highest power factor is sought among the dopings of 10¹⁷ to 10²¹ per cm³ that give the coefficient the carriers' own sign, and leave the Fermi level within 0.5 eV of the gap.", "Doping only moves the Fermi level in the static crystal's bands, which is crude at 10²¹ per cm³. Phonon drag and polarons are left out, and whether the crystal can be so doped or so heated isn't calculated.", "The remaining notes are on the crystal's structure and ground state.", "The gap in r²SCAN is typically 20 to 30% too narrow, by our tests."], "caution": "Some of these results are doubtful; see the notes after them.", "values": {"net_doping_per_cm3": [1e+18, 1e+19, 1e+20, 1e+21], "seebeck_coefficient_microvolt_per_K": {"300 K": [-354, -169, -48, null], "600 K": [-444, -251, -92, null], "900 K": [-498, -302, -128, null]}, "seebeck_coefficient_with_scattering_by_density_of_states_microvolt_per_K": {"300 K": [-305, -129, -28, null], "600 K": [-395, -205, -58, null], "900 K": [-447, -253, -87, null]}, "seebeck_coefficient_by_axis_microvolt_per_K": {"best conducting": {"300 K": [-355, -170, -48, null], "600 K": [-445, -252, -93, null], "900 K": [-499, -304, -130, null]}, "second": {"300 K": [-354, -169, -48, null], "600 K": [-444, -251, -91, null], "900 K": [-497, -302, -127, null]}, "third": {"300 K": [-354, -169, -48, null], "600 K": [-444, -250, -91, null], "900 K": [-497, -301, -127, null]}}, "conductivity_over_relaxation_time_1e18_per_ohm_m_s": {"300 K": [0.082, 0.81, 7.6, null], "600 K": [0.079, 0.79, 7.4, null], "900 K": [0.077, 0.77, 7.3, null]}, "conductivity_over_relaxation_time_by_axis_1e18_per_ohm_m_s": {"best conducting": {"300 K": [0.087, 0.87, 8.1, null], "600 K": [0.085, 0.85, 8.0, null], "900 K": [0.083, 0.82, 7.9, null]}, "second": {"300 K": [0.084, 0.83, 7.7, null], "600 K": [0.081, 0.81, 7.6, null], "900 K": [0.079, 0.78, 7.4, null]}, "third": {"300 K": [0.075, 0.74, 6.8, null], "600 K": [0.072, 0.72, 6.7, null], "900 K": [0.07, 0.69, 6.6, null]}}, "fermi_level_above_the_conduction_band_bottom_eV": {"300 K": [-0.04, 0.04, 0.22, null], "600 K": [-0.14, -0.01, 0.21, null], "900 K": [-0.25, -0.07, 0.19, null]}, "conductivity_mass_in_electron_masses": {"300 K": [0.34, 0.35, 0.37, null], "600 K": [0.35, 0.36, 0.38, null], "900 K": [0.37, 0.37, 0.39, null]}, "seebeck_mass_in_electron_masses": {"300 K": [0.34, 0.34, 0.35, null], "600 K": [0.34, 0.34, 0.35, null], "900 K": [0.35, 0.35, 0.35, null]}, "highest_power_factor_over_relaxation_time_1e10_W_per_m_K2_s": {"300 K": 2.4, "600 K": 6.7, "900 K": 12}, "doping_at_that_power_factor_per_cm3": {"300 K": 2e+19, "600 K": 5e+19, "900 K": 9e+19}, "seebeck_coefficient_at_that_power_factor_microvolt_per_K": {"300 K": -130, "600 K": -134, "900 K": -135}, "gap_of_these_bands_eV": 4.66}, "structure": {"cell": {"a": 5.081, "b": 5.491, "c": 6.727, "alpha": 105.87, "beta": 97.64, "gamma": 111.55}, "sites": [["Mg", "2i", 0.3628, 0.7321, 0.2604], ["Ge", "1a", 0, 0, 0], ["Ge", "1b", 0, 0, 0.5], ["Ge", "2i", 0.3083, 0.678, 0.7593], ["O", "2i", 0.0087, 0.356, 0.1507], ["O", "2i", 0.1215, 0.9542, 0.2504], ["O", "2i", 0.2847, 0.8559, 0.5776], ["O", "2i", 0.3122, 0.359, 0.6218], ["O", "2i", 0.408, 0.1965, 0.0045]], "relaxed_in": "r²SCAN", "starting_structure": "a guess, made by putting other elements into another crystal's structure, and relaxing or resizing it with learned potentials"}, "ground_state": {"method": "r²SCAN", "program": "dft", "energy_above_hull_meV_per_atom": 33, "magnetic_order": "none"}, "notes_on_the_results": {"notes": ["The bands are r²SCAN's, corrected by a fit to HSE06's own levels at 49 k-points. Near the edges the fit misses a point that is left out of it by about 4 meV, on average.", "The bands have a gap of 4.66 eV, against a gap of 3.50 eV in r²SCAN with spin–orbit coupling.", "Within 0.3 eV of their bottom, the conduction bands have minima at Γ (one valley).", "A null Seebeck coefficient at one doping is where the Fermi level would lie over 0.5 eV beyond the gap, which wasn't calculated.", "The remaining notes are on the crystal's structure and ground state.", "Learned potentials relaxed some other structures of this formula and put them higher, and DFT didn't calculate them, so one may still be lower."], "on_the_method": {"known_error": "In our only tests with gaps over 1 eV in r²SCAN, on three oxides and TiCoSb, whose gaps reach 2.2 eV, it fell short of all 14 measured coefficients, typically by a third."}}, "run_times": {"this_property": ["r²SCAN+SOC single point with band energies, 6 runs (16 atoms, 60 k-points): from 15 s (bands at 19 k-points) to 27 s (bands at 83 k-points) on 16 vCPUs (AMD EPYC), summing to 2.1 min.", "Gaussian-process model of a hybrid's correction to the bands, 3 runs: 1 to 2 s each on 4 vCPUs (AMD EPYC), summing to 5 s.", "HSE06+SOC single point with band energies, 3 runs (16 atoms, 36 k-points, light settings): from 1.9 min (bands at 9 k-points) to 2.0 min (bands at 12 k-points) on 16 vCPUs (AMD EPYC), summing to 5.9 min.", "BoltzTraP2, band interpolation and Boltzmann transport (16 atoms, 8 bands, 246 irreducible k-points): 10 s on 4 vCPUs (AMD EPYC).", "BoltzTraP2, band interpolation and search for valleys (16 atoms, 8 bands, 246 irreducible k-points): 6 s on 4 vCPUs (AMD EPYC).", "Together these used 2.1 vCPU-hours."]}}